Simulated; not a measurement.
{"formula": "Sc2TiNi4Si4", "space_group": "Immm", "property": "electric field gradients and quadrupole couplings", "method": {"name": "r²SCAN", "program": "our DFT code", "known_error": "In our tests on 74 crystals, none a known magnet or with a U, 83 quadrupole couplings lay typically 10% from the measured ones, but small ones can be far off, and in four salts with nearly degenerate d orbitals Fe's Mössbauer splittings were mostly 1.6 to 3 times too large."}, "notes": ["The gradients are for atoms at rest. Vzz is the tensor's principal value of largest size. A coupling is the size of eQVzz/h, for the isotope's tabulated quadrupole moment Q (Stone, IAEA, INDC(NDS)-0833, 2021). A site's number counts its element's sites in the structure's order.", "The gradient at Ni is less sure than the known error says. In our repeats of gradients over 0.3 × 10²¹ V/m² that passed our other checks, our DFT code's and VASP's sizes differed by over a quarter at 17 of 48 sites of Ni and 12 of 44 of Ir, against 4% of all others.", "The gradients are those of the magnetic state, whose order, uneven filling of the orbitals or slight distortion can give a site a gradient or an asymmetry that the structure's symmetry forbids. Where it makes a site's atoms differ, the largest is given. An NQR line leaves out the hyperfine field of that order, which would split it."], "caution": "Some of these results are doubtful; see the notes after them.", "values": {"sites": {"Sc": {"Vzz_1e21_V_per_m2": 1.52, "asymmetry": 0.72, "Vzz_axis": "along b", "isotope": "45Sc", "quadrupole_coupling_size_MHz": 8.07, "highest_NQR_line_MHz": 1.63}, "Ti": {"Vzz_1e21_V_per_m2": -0.59, "asymmetry": 0.92, "isotope": "49Ti", "quadrupole_coupling_size_MHz": 3.54, "highest_NQR_line_MHz": 0.69}, "Ni": {"Vzz_1e21_V_per_m2": -3.34, "asymmetry": 0.34, "isotope": "61Ni", "quadrupole_coupling_size_MHz": 13.1, "highest_NQR_line_MHz": 6.66}, "Si1": {"Vzz_1e21_V_per_m2": 3.27, "asymmetry": 0.36}, "Si2": {"Vzz_1e21_V_per_m2": -2.36, "asymmetry": 0.6}}}, "structure": {"cell": {"a": 3.8, "b": 6.323, "c": 12.496}, "sites": [["Sc", "4i", 0, 0, 0.374], ["Ti", "2b", 0, 0.5, 0.5], ["Ni", "8l", 0, 0.1972, 0.1773], ["Si", "4g", 0, 0.2975, 0], ["Si", "4j", 0.5, 0, 0.2141]], "relaxed_in": "r²SCAN", "starting_structure": "a calculated one from the Open Quantum Materials Database"}, "ground_state": {"method": "r²SCAN", "program": "our DFT code", "energy_above_hull_meV_per_atom": 45, "magnetic_order": "antiferromagnetic", "kind_of_order_is_decided_in_this_method": false}, "notes_on_the_results": {"notes": ["At Ti, Ni, Si1 and Si2, a coarser mesh of k-points may change the gradient by up to a quarter, or by 0.04 × 10²¹ V/m² where it is small.", "Where the asymmetry is near 1, Vzz's sign and axis say little.", "The remaining notes are on the crystal's structure and ground state.", "The magnetic order is undecided, since the lowest states are too close to rank with confidence. Only some starts reach its moments, and DFT often gives such a metal moments that the real one lacks, so this one's may not be real."]}, "run_times": {"this_property": ["Our DFT code, r²SCAN single point with electric field gradients, 2 runs (22 atoms, spin-polarised): 2.2 min (288 k-points) and 5.0 min (9×9×9 k-mesh) on 16 vCPUs (AMD EPYC)."]}}